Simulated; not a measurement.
{"formula": "GeO2", "space_group": "Pna2_1", "property": "second-order optical susceptibility", "method": {"name": "r²SCAN perturbation theory to third order, for the electrons at low frequency with the ions held", "program": "The DFT code, with our own scripts for the figures over directions", "known_error": "In our tests on 17 crystals with gaps over 1.5 eV in r²SCAN, a main entry was typically 15% from the one measured with infrared light and at worst 3 times it, in NaNO₂, and small entries were far rougher."}, "notes": ["The response has local fields but no excitons, and keeps r²SCAN's own gap, which is about 4.4 eV on its k-mesh, though a mesh can miss the band edges.", "d is half of χ⁽²⁾, in Voigt's notation with x, y and z along a, b and c. Symmetry, and Kleinman's at low frequency, gives the entries that aren't listed, and all change sign in the inverted crystal.", "A powder's d is Kurtz and Perry's root mean square over orientations, which ignores phase matching. The largest d is a size, without its sign.", "Miller's ratio is the powder's d over the cube of the mean linear susceptibility.", "The remaining notes are on the crystal's structure and ground state.", "The gap in r²SCAN is typically 20 to 30% too narrow, by our tests."], "values": {"powder_d_pm_per_V": 1.1, "largest_d_with_pump_and_harmonic_polarised_alike_pm_per_V": 2.09, "light_polarised_for_that_d": "along c", "d_pm_per_V": {"d33": 2.09, "d32": -1.07, "d31": -0.87}, "refractive_indices_for_light_polarised": {"along a": 1.646, "along b": 1.635, "along c": 1.637}, "miller_ratio_pm_per_V": 0.228}, "measured": ["Measured on GeO2 (P3221): refractive index 1.695 (single crystal, at 589 nm, in the basal plane, polarizing microscope).", "Measured on GeO2 (P3121): refractive index 1.735 (at 589 nm, along c, polarizing microscope).", "Measured on GeO2 (α-quartz type, P3121): refractive index 1.695 (in the basal plane).", "Measured on GeO2 (quartz type, P3121): refractive index 1.724 (single crystal, at 589 nm, along c).", "Measured on GeO2 (α-quartz type, P3121): refractive index 1.735 (along c)."], "structure": {"cell": {"a": 5.147, "b": 7.116, "c": 5.051}, "sites": [["Ge", "4a", 0.0668, 0.1247, 0], ["O", "4a", 0.0287, 0.08, 0.3379], ["O", "4a", 0.1111, 0.674, 0.4196]], "relaxed_in": "r²SCAN", "starting_structure": "a calculated one from the Alexandria database"}, "ground_state": {"method": "r²SCAN", "program": "dft", "energy_above_hull_meV_per_atom": 73, "magnetic_order": "none"}, "notes_on_the_results": {"notes": ["The remaining notes are on the crystal's structure and ground state.", "The crystal lies 73 meV per atom above another structure of this formula, one from the Materials Project in space group P4_2/mnm."]}, "run_times": {"this_property": ["r²SCAN DFPT Raman tensors and χ⁽²⁾ with their ground state (12 atoms, 3×3×3 k-mesh, 75-point k-mesh for the density and further k-points of its own for the field's response): 51 s on 16 vCPUs (Intel Xeon)."]}}